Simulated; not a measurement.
{"formula": "TiCu", "space_group": "P4/nmm", "property": "core-level shift in X-ray photoemission", "of": {"line": "Cu 2p", "reference": "copper, in space group 225"}, "method": {"name": "r²SCAN without spin–orbit coupling, with a core electron lifted to the Fermi level on one atom in a supercell of 32 atoms, and the valence electrons relaxed (ΔSCF). Our own script subtracts the reference crystal's result", "program": "VASP 6.6.1", "known_error": "In our tests on 43 lines of metals it missed the measured shifts by 0.3 eV on average, and Pd's and Pt's in intermetallics were about 0.6 too high."}, "notes": ["A positive shift is a higher binding energy than the reference's. The initial-state part is from the level's depth in the ground state, and the screening part is positive where the hole is screened less well than in the reference. Satellites, vibrations and surfaces are left out.", "The level's depth is from the crystal's own cell, and the screening part from two runs of the supercell with the same settings, with the hole and without. There the hole's atom is a species of its own, and the others may have softer PAW files.", "The reference was calculated at its measured structure."], "caution": "The crystal's structure or ground state is in some doubt; see the notes after the results.", "values": {"binding_energy_from_the_fermi_level_eV": 933.26, "binding_energy_shift_eV": 0.56, "initial_state_part_eV": 0.74, "screening_part_eV": -0.18, "counted_from": "the Fermi level", "reference_counted_from": "the Fermi level"}, "structure": {"origin_choice": 2, "cell": {"a": 3.1, "c": 5.868}, "sites": [["Ti", "2c", 0.25, 0.25, 0.1459], ["Cu", "2c", 0.25, 0.25, 0.6092]], "relaxed_in": "r²SCAN", "starting_structure": "a measured one from the Crystallography Open Database"}, "ground_state": {"method": "r²SCAN", "program": "our DFT code", "energy_above_hull_meV_per_atom": 0, "magnetic_order": "none"}, "notes_on_the_results": {"notes": ["The remaining notes are on the crystal's structure and ground state.", "Learned potentials relaxed some other structures of this formula and put them higher, and DFT didn't calculate them, so one may still be lower."]}, "run_times": {"this_property": ["VASP, r²SCAN ground state with its core levels, 2 runs: 18 s (1 atom, 26×26×26 k-mesh) and 61 s (4 atoms, 3,600 k-points) on 16 vCPUs (AMD EPYC).", "VASP, r²SCAN ΔSCF core-level binding energy from a ground state and a core-hole run, 2 runs: 3.9 min (27 atoms, 4×4×4 k-mesh) and 5.3 min (32 atoms, 75 k-points) on 16 vCPUs (AMD EPYC).", "Together these used 2.8 vCPU-hours.", "Its runs, timed or not, include those on its reference."]}}